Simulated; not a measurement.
{"formula": "Ge(SeO3)2", "space_group": "Pa-3", "property": "point defect", "of": {"defect": "S on O's site"}, "method": {"name": "HSE06 supercell at one k-point, with the atoms held where r²SCAN left them after a search in PBEsol, and corrected for its size", "program": "VASP 6.6.1, with our DFT code for the band gap and the permittivities, and pydefect 0.10.1 for the correction"}, "notes": ["No charge more positive than +4 was calculated, though it may reach one, so a level may be missing. An electron that might trap itself beside it wasn't sought. Only the nearest neighbours are listed, so longer bonds may be left out.", "The remaining notes are on the crystal's structure and ground state.", "The gap in r²SCAN is typically 20 to 30% too narrow, by our tests."], "caution": "Some of these results are doubtful; see the notes after them.", "values": {"host_band_gap_eV": 5.09, "stable_charges": [4, 2, 0, -1, -2], "further_charges_may_be_stable": true, "transition_levels": [{"charges": "+4/+2", "above_valence_band_eV": 1.24, "below_conduction_band_eV": 3.86}, {"charges": "+2/0", "above_valence_band_eV": 1.32, "below_conduction_band_eV": 3.77}, {"charges": "0/-1", "above_valence_band_eV": 4.81, "below_conduction_band_eV": 0.28}, {"charges": "-1/-2", "above_valence_band_eV": 4.89, "below_conduction_band_eV": 0.2}]}, "structure": {"cell": {"a": 7.799}, "sites": [["Ge", "4a", 0, 0, 0], ["Se", "8c", 0.3297, 0.3297, 0.3297], ["O", "24d", 0.0279, 0.7384, 0.4699]], "relaxed_in": "r²SCAN", "starting_structure": "a calculated one from the Materials Project"}, "ground_state": {"method": "r²SCAN", "program": "our DFT code", "energy_above_hull_meV_per_atom": 5, "magnetic_order": "none"}, "notes_on_the_results": {"notes": ["Charges from +4 to −2 were calculated, in a supercell of 72 atoms whose images lie 11.0 Å apart. There, at one mean-value k-point, away from Γ, VASP relaxed 25 defect structures with PBEsol, and then, with r²SCAN, the best at each charge that the defect held. A relaxation stops, often at its first step in the second functional, once it is predicted to gain under 4 meV more in the first or 8 meV in the second, and that gain is counted. One that runs out of steps may have up to 50 meV left. The size correction (after Kumagai and Oba) uses a static permittivity of 7.7.", "VASP then ran HSE06 on seven of the defect's structures and on the perfect cell, with the atoms held. Those are the states that were stable in r²SCAN or might become so, and the hybrid hasn't tested any other charge. The valence-band top is the perfect cell's highest level, moved by r²SCAN's step from its k-point to the true top, and the gap of 5.1 eV is HSE06's by our DFT code.", "As the Fermi level rises through the gap, the defect's charge goes from +4 to +2, then 0, then −1, then −2. (+4/+2) lies 1.24 eV above the valence-band top and 3.86 eV below the conduction-band bottom. It takes more than one electron at once (negative U), and there the charge +3 lies 0.24 eV higher. (+2/0) lies 1.32 eV above the valence-band top and 3.77 eV below the conduction-band bottom. It takes more than one electron at once (negative U), and there the charge +1 lies 0.14 eV higher. (0/−1) lies 4.81 eV above the valence-band top and 0.28 eV below the conduction-band bottom. (−1/−2) lies 4.89 eV above the valence-band top and 0.20 eV below the conduction-band bottom.", "Counting from the valence-band top, the study from r²SCAN's energies, in the same gap, has (+4/+2) at 1.29 eV; (+2/+1) at 1.30 eV; (+1/0) at 1.33 eV; (0/−1) at 4.65 eV; (−1/−2) at 4.84 eV.", "At a charge of 0, it has 1 Se at 2.13 Å and 1 Ge at 2.28 Å, where O had 1 Se at 1.71 Å and 1 Ge at 1.89 Å, and lies 0.6 Å off the site. At a charge of −1, with one unpaired electron and 72% of the atoms' spin on one Se and one S, it has 1 Ge at 2.19 Å and 1 Se at 2.49 Å, where O had 1 Se at 1.71 Å and 1 Ge at 1.89 Å, and lies 0.7 Å off the site. At a charge of −2, it has 1 Ge at 2.19 Å and 1 Se at 2.44 Å, where O had 1 Se at 1.71 Å and 1 Ge at 1.89 Å (of which 1 Se is now 2.71 Å away), and lies 0.8 Å off the site. At a charge of +2, it has 1 O at 1.68 Å, where O had 1 Se at 1.71 Å and 1 Ge at 1.89 Å (of which 1 Ge is now 2.53 Å away and 1 Se is now 2.25 Å away), and lies 0.5 Å off the site, and one O atom has moved 1.2 Å towards the defect's site. At a charge of +4, it has 2 O at 1.47 to 1.58 Å, where O had 1 Se at 1.71 Å and 1 Ge at 1.89 Å (of which 1 Ge is now 2.90 Å away and 1 Se is now 2.46 Å away), and lies 1.1 Å off the site, and one O atom has moved 1.2 Å towards the defect's site.", "At a charge of +4, HSE06 leaves a force of 1.0 eV/Å, net of any in the perfect cell, on an atom, so that state might gain up to some tenths of an eV by relaxing.", "At a charge of +4 at least one starting structure didn't settle, or rearranged the whole cell, and is left out. That near the conduction-band bottom, and at so high a charge, (−1/−2) may not lie in the gap at all, given the error of the correction for the cell's size.", "The charge −1 is stable by only 0.04 eV, which is within this method's error, so it may not be stable at all. HSE06 often makes so wide a gap too narrow, by a few tenths of an eV or, in the widest, by over 2 eV, so levels may lie further from one edge or both than is given, and one just inside the true gap may be missed.", "The remaining notes are on the crystal's structure and ground state.", "The crystal lies 5 meV per atom above another structure of this formula, one from the Materials Project in space group P2_1/c."], "on_the_method": {"known_error": "This sort of defect wasn't checked systematically, but donors' levels deeper than 0.1 eV were 0.3 eV from measured ones on average, and anion vacancies' 0.5 eV."}}, "run_times": {"this_property": ["Our DFT code, r²SCAN single point (36 atoms, 3×3×3 k-mesh): 11 s on 4 vCPUs (AMD EPYC).", "Our DFT code, HSE06 single point with band energies (36 atoms, 3×3×3 k-mesh, bands at 1 k-point): 56 s on 16 vCPUs (AMD EPYC).", "Our DFT code, r²SCAN single point with band energies (36 atoms, 54 k-points, bands at 4 k-points): 21 s on 4 vCPUs (AMD EPYC).", "Our DFT code, r²SCAN DFPT Γ-point phonons, permittivity and Born charges with their ground state (36 atoms, 3×3×3 k-mesh, further k-points of its own for the field's response): 76 s on 16 vCPUs (AMD EPYC).", "pydefect, finite-size charge corrections, 33 runs: 2 to 4 s each on 4 vCPUs, summing to 81 s.", "Its runs, timed or not, include those on the perfect crystal, and the semilocal search for the defect's structures."]}}